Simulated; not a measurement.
{"formula": "NbFe2B2", "space_group": "I4/mmm", "property": "plasma frequency and Fermi velocity", "method": {"name": "r²SCAN", "program": "The DFT code and BoltzTraP2 26.3.1", "known_error": "In our tests on 28 metals, its plasma frequencies missed the measured ones by 13% in the median and were mostly too high, most of all in the magnets Fe and FeSn, at 1.7 and 2.6 times the measured."}, "notes": ["BoltzTraP2 interpolated the bands from 675 irreducible k-points. The sums over the Fermi surface are at 300 K, without spin–orbit coupling. The plasma frequency is Drude's, unscreened. All electrons are taken to have one mean free path λ, which isn't calculated. Correlations that make electrons heavier are left out.", "These are the figures of the magnetic order that is given, and can change much with that order.", "The remaining notes are on the crystal's structure and ground state.", "r²SCAN puts the magnetic metals Cr, Fe and Co too low in energy beside many of their compounds, so one that has been made can seem unstable, most of all where that element is among its competing phases.", "r²SCAN can give a metal moments that are too large, or that the real one lacks, and can choose the wrong order."], "structure": {"cell": {"a": 3.304, "c": 9.209}, "sites": [["Nb", "2a", 0, 0, 0], ["Fe", "4d", 0, 0.5, 0.25], ["B", "4e", 0, 0, 0.4051]], "relaxed_in": "r²SCAN", "starting_structure": "a calculated one from the Open Quantum Materials Database"}, "values": {"plasma_frequency_eV": 3.29, "rms_fermi_velocity_1e5_m_per_s": 3.25, "resistivity_times_mean_free_path_1e-16_ohm_m2": 16.0, "lowest_plasma_frequency_eV": 3.0, "highest_plasma_frequency_eV": 3.43, "resistivity_times_mean_free_path_along_best_axis_1e-16_ohm_m2": 14.1, "resistivity_times_mean_free_path_along_worst_axis_1e-16_ohm_m2": 21.7}, "ground_state": {"method": "r²SCAN", "program": "dft", "energy_above_hull_meV_per_atom": 45, "magnetic_order": "antiferromagnetic"}, "notes_on_the_results": {"notes": ["The plasma frequency is 3.43 eV in the ab plane and 3.00 along c, with a root mean square of 3.29. On their own k-mesh, these sums have 0.39 states per eV and atom at the Fermi level.", "The resistivity times λ is 14.1 × 10⁻¹⁶ Ω m² in the ab plane and 21.7 along c, with a harmonic mean of 16.0."]}, "run_times": {"this_property": ["r²SCAN single point with band energies, 8 runs (20 atoms, 512 k-points, spin-polarised): from 29 s (bands at 56 k-points) to 73 s (bands at 320 k-points) on 16 vCPUs (AMD EPYC), summing to 7.0 min.", "BoltzTraP2, band interpolation and Boltzmann transport, 4 runs (20 atoms, 20 bands): from 4 s (126 irreducible k-points) to 8 s (675 irreducible k-points) on 4 vCPUs (AMD EPYC), summing to 24 s.", "Together these used 1.9 vCPU-hours."]}}